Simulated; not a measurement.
{"formula": "EuAgBi", "space_group": "P6_3/mmc", "property": "relaxed structure and formation energy", "method": {"name": "r²SCAN+rVV10", "program": "our DFT code", "known_error": "On compounds with a large volume per atom in our tests, it missed measured formation enthalpies by 0.06 eV per atom and volumes by 1.7% on average. Its competing phases and elements may have used one too. Put on one zero, their energies agreed within 0.13 meV per atom in nine of ten, but about one magnetic run in fifty ended in another state."}, "notes": ["A learned potential took the relaxation's first steps, and DFT finished it. No distortion of lower symmetry was looked for, except any that an order of spins or orbitals brings, so the crystal may be unstable against one.", "The hull is built from a list of measured and predicted phases of these elements, in the same method. Most of those were relaxed by a learned potential and then loosely by DFT, which in a few left the potential's cell as it was.", "In our tests the cohesive energies of 22 transition metals missed by 0.4 eV per atom on average, and a compound carries its elements' errors in proportion.", "Without spin–orbit coupling, which lowers free atoms of Tl, Pb, Bi and Po, the cohesive energy is too high.", "The states at the Fermi level are averaged over about 0.1 eV.", "A real form can lie above another if it is made at high pressure or temperature. DFT can also misrank two forms, as r²SCAN puts rutile above anatase, and hcp Co above bcc.", "r²SCAN can make the volume of a compound of divalent Eu 5% too small."], "caution": "Some of these results are doubtful; see the notes after them.", "structure": {"cell": {"a": 4.874, "c": 8.095}, "sites": [["Eu", "2a", 0, 0, 0], ["Ag", "2c", "1/3", "2/3", 0.25], ["Bi", "2d", "1/3", "2/3", 0.75]], "relaxed_in": "r²SCAN+rVV10", "before_relaxation": {"source": "a measured one from the Crystallography Open Database", "space_group": "P6_3/mmc", "cell": {"a": 4.877, "c": 8.139}, "sites": [["Eu", "2a", 0, 0, 0], ["Ag", "2c", "1/3", "2/3", 0.25], ["Bi", "2d", "1/3", "2/3", 0.75]]}}, "values": {"formation_energy_eV_per_atom": -0.687, "energy_above_hull_meV_per_atom": 16, "cohesive_energy_eV_per_atom": 3.39, "band_gap_eV": 0.0, "states_at_fermi_level_per_eV_per_atom": 0.16, "unenhanced_sommerfeld_coefficient_mJ_per_K2_per_mol_of_atoms": 0.38, "density_g_per_cm3": 9.35, "volume_Å3_per_atom": 27.76, "magnetic_order": "ferromagnetic", "kind_of_order_is_decided_in_this_method": true, "net_moment_μB_per_formula_unit": 7.0, "formation_energy_with_spin_orbit_eV_per_atom": -0.668, "band_gap_with_spin_orbit_eV": 0.0, "states_at_fermi_level_with_spin_orbit_per_eV_per_atom": 0.25, "dimensions_of_bonding": 3, "is_polar": false, "nearest_neighbours_Å": {"Ag–Bi": 2.81, "Eu–Ag": 3.47}, "neighbours": {"Eu": "6 Ag at 3.47 Å, 6 Bi at 3.47 Å and 2 Eu at 4.05 Å", "Ag": "3 Bi at 2.81 Å and 6 Eu at 3.47 Å", "Bi": "3 Ag at 2.81 Å and 6 Eu at 3.47 Å"}, "lowest_mixture_of_other_formulas": [{"formula": "Eu4Bi3", "space_group": "I-43d", "share_of_atoms": 0.467, "formation_energy_eV_per_atom": -1.138, "structure_is_from": "the Materials Project"}, {"formula": "Ag", "share_of_atoms": 0.333}, {"formula": "EuBi2", "space_group": "Cmcm", "share_of_atoms": 0.2, "formation_energy_eV_per_atom": -0.763, "structure_is_from": "the Materials Project"}], "energy_above_that_mixture_meV_per_atom": -4}, "measured": ["Measured at an unlisted temperature: a = 4.877 Å and c = 8.139 Å (Zeitschrift für Naturforschung B 36, 1193, 1981; COD 7209318). The relaxed volume is 0.7% smaller.", "Measured: volume 27.94 Å³/atom (diffraction)."], "notes_on_the_results": {"notes": ["The values with spin–orbit coupling rest on a further run, with no atom moved and the spins started along c. All the others leave it out. In our tests on six compounds, our DFT code and VASP differed by 0.01 eV per atom on average in the coupling's effect on the formation energy. The coupling's change in the states at the Fermi level is only rough, above all near a band's edge, since its tetrahedra aren't corrected for the bands' curvature.", "The formation energy is relative to distorted bcc Eu (antiferromagnetic in r²SCAN+rVV10), fcc Ag and rhombohedral Bi.", "The crystal lies 16 meV per atom above another structure of this formula, one built by analogy with a form of CaAgBi, in space group P6_3mc. That structure has a formation energy of −0.703 eV per atom and 27.2 Å³ per atom, and is listed with 6 atoms in its primitive cell. On its own mesh of k-points, that structure's gap is zero in r²SCAN+rVV10 (a full calculation may find another magnetic order, and a gap that differs by about 1 eV).", "The relaxed crystal is itself among the listed phases, one from the Materials Project, and the Materials Project or the COD lists a sample in its space group.", "It has no gap, as the valence and conduction bands overlap, by at least 0.69 eV. r²SCAN puts europium's filled 4f states too high, which often closes a gap, and then makes its magnetic order unreliable. In that functional the crystal's electrons nearly fill whole bands, so the real one may well be a semiconductor.", "With spin–orbit coupling it has no gap, as the valence and conduction bands, of both spins together, overlap by at least 0.59 eV. Without it there is none, as they overlap by at least 0.62 eV. The two overlaps come from different k-points, so a change in them needn't all be the coupling's.", "r²SCAN+rVV10 can choose the wrong magnetic order in a metal."]}, "run_times": {"relaxation_and_ground_state": ["Our DFT code, r²SCAN+rVV10 single point, 6 runs (6 atoms, spin-polarised): from 10 s (75 k-points) to 23 s (600 k-points) on 4 vCPUs (AMD EPYC), summing to 95 s.", "Our DFT code, r²SCAN+rVV10 single point, 7 runs (spin-polarised): from 11 s (12 atoms, 160 k-points, light settings) to 38 s (24 atoms, 96 k-points, light settings) on 16 vCPUs (AMD EPYC), summing to 2.5 min.", "Our DFT code, r²SCAN+rVV10 relaxation, 2 runs (spin-polarised): 12 s (6 atoms, 320 k-points, 5 steps) and 34 s (12 atoms, 300 k-points, 4 steps) on 16 vCPUs (AMD EPYC).", "Our DFT code, r²SCAN+rVV10 single point with band energies, 3 runs (6 atoms, 600 k-points, spin-polarised): from 11 s (bands at 28 k-points) to 20 s (bands at 357 k-points) on 16 vCPUs (AMD EPYC), summing to 44 s.", "Our DFT code, r²SCAN+rVV10 single point with band energies (6 atoms, 600 k-points, bands at 14 k-points, spin-polarised): 26 s on 4 vCPUs (AMD EPYC).", "Our DFT code, r²SCAN+rVV10 single point with density of states (6 atoms, 144 k-points, 1,152-point k-mesh for the density of states, spin-polarised): 11 s on 16 vCPUs (AMD EPYC).", "Our DFT code, r²SCAN+rVV10+SOC single point with density of states (6 atoms, 144 k-points, 1,152-point k-mesh for the density of states): 72 s on 16 vCPUs (AMD EPYC).", "Our DFT code, r²SCAN+rVV10+SOC single point with band energies (6 atoms, 144 k-points, bands at 16 k-points): 58 s on 16 vCPUs (AMD EPYC).", "Together these used 1.8 vCPU-hours."]}}